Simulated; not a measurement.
{"formula": "Ta2FePdSn2", "space_group": "I-42d", "property": "spin–orbit splittings at the band edges", "method": {"name": "r²SCAN with spin–orbit coupling", "program": "dft", "known_error": "In our tests on 11 semiconductors with no atom heavier than tellurium, r²SCAN's split-off energies were typically 5% under the measured ones (in Carrier and Wei, arXiv:cond-mat/0403409), while its gaps are usually too narrow, and its spin splittings have had only one test against measurement (Sakano et al., arXiv:1205.3005)."}, "notes": ["The bands, and so the gap, were made self-consistent with spin–orbit coupling, with no atom moved.", "Coordinates of k are in the reciprocal axes of the conventional cell.", "The remaining notes are on the crystal's structure and ground state.", "r²SCAN puts the magnetic metals Cr, Fe and Co too low in energy beside many of their compounds, so one that has been made can seem unstable, most of all where that element is among its competing phases.", "In an intermetallic compound, boride, carbide or silicide of a transition metal, the gap in r²SCAN can be too wide as well as too narrow."], "values": {"r²SCAN_gap_without_the_coupling_eV": 0.79, "r²SCAN_gap_with_the_coupling_eV": 0.75, "valence_top_at": "near k = (0.54, 0.46, 0.33)", "conduction_bottom_at": "near k = (0.02, 0, 0.9)", "valence_spin_splitting_meV": 34, "valence_spin_splitting_coefficient_α_eV_Å": 0.17, "conduction_spin_splitting_meV": 7}, "structure": {"cell": {"a": 6.09, "c": 12.065}, "sites": [["Ta", "8d", 0.2307, 0.25, 0.125], ["Fe", "4a", 0, 0, 0], ["Pd", "4b", 0, 0, 0.5], ["Sn", "8d", 0.7572, 0.25, 0.125]], "relaxed_in": "r²SCAN", "starting_structure": "a calculated one from the Open Quantum Materials Database"}, "ground_state": {"method": "r²SCAN", "program": "dft", "energy_above_hull_meV_per_atom": 71, "magnetic_order": "none"}, "notes_on_the_results": {"notes": ["Without the coupling, neither edge is a threefold level that lies clear of the other bands, so no split-off energy is given.", "Spins at the valence edge: the band's two branches lie 34 meV apart. The edge lies 0.184 Å⁻¹ from the zone-boundary point k = (0.5, 0.5, 0), where time reversal makes them meet, and 5.0 meV higher than the band there. Near that point they part by 2αk, with a linear coefficient α of 0.17 eV Å along [1 1 0], 0.08 along [0 0 1], and next to nothing at right angles to both. The edge's offset is partly in a direction with less splitting, and parts the levels only as 0.083 Å⁻¹ would at the largest α. The spins keep mostly to one axis, along [1 −1 0]. Their component along it makes up 100% of their squared length, with each direction of k weighted by its splitting squared. The points that are equivalent to it, or nearly, have other axes, and over them all the share is 50%. Rashba's pattern makes up 50% of the spins' squared length, with the same weights.", "Spins at the conduction edge: the band's two branches lie 6.8 meV apart. The edge lies 0.058 Å⁻¹ from the zone-boundary point k = (0, 0, 1), where time reversal makes them meet, and 17 meV lower than the band there. That is more than the splitting, so the edge has been moved by something else, and no linear coefficient describes it."]}, "run_times": {"this_property": ["r²SCAN+SOC single point with band energies (12 atoms, 75 k-points, with a search for the band edges over many further k-points): 45 s on 16 vCPUs (AMD EPYC)."]}}